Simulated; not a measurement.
{"formula": "YAgGa", "space_group": "C2/m", "property": "relaxed structure and formation energy", "method": {"name": "r²SCAN", "program": "dft", "known_error": "On alloys and other crystals with few anions or none in our tests, it missed measured formation enthalpies by 0.05 eV per atom and volumes by 1.5% on average. Its competing phases and elements may have used any of our builds. Put on one zero, their energies agreed within 0.13 meV per atom in nine of ten, but about one magnetic run in fifty ended in another state."}, "notes": ["A learned potential took the relaxation's first steps, and DFT finished it. No distortion of lower symmetry was looked for, except any that an order of spins or orbitals brings, so the crystal may be unstable against one.", "The hull is built from a list of measured and predicted phases of these elements, in the same method. Most of those were relaxed by a learned potential and then loosely by DFT, which in a few left the potential's cell as it was.", "In our tests the cohesive energies of 22 transition metals missed by 0.4 eV per atom on average, and a compound carries its elements' errors in proportion.", "The states at the Fermi level are averaged over about 0.1 eV.", "The formation energy is relative to hcp Y (ferromagnetic in r²SCAN, unlike the real metal; the moments lower that metal by about 40 meV per Y atom), fcc Ag and α-Ga.", "The relaxed crystal is itself among the listed phases, one from the Materials Project."], "structure": {"cell": {"a": 10.501, "b": 4.504, "c": 7.184, "beta": 132.12}, "sites": [["Y", "4i", 0.0345, 0, 0.2905], ["Ag", "4i", 0.3269, 0, 0.2783], ["Ga", "4i", 0.3421, 0, 0.8835]], "relaxed_in": "r²SCAN", "before_relaxation": {"source": "a calculated one from the Materials Project", "space_group": "C2/m", "cell": {"a": 10.493, "b": 4.51, "c": 7.187, "beta": 132.12}, "sites": [["Y", "4i", 0.035, 0, 0.2908], ["Ag", "4i", 0.3267, 0, 0.2782], ["Ga", "4i", 0.342, 0, 0.8838]]}}, "values": {"formation_energy_eV_per_atom": -0.544, "energy_above_hull_meV_per_atom": 29, "cohesive_energy_eV_per_atom": 3.82, "band_gap_eV": 0.0, "states_at_fermi_level_per_eV_per_atom": 0.43, "unenhanced_sommerfeld_coefficient_mJ_per_K2_per_mol_of_atoms": 1.02, "density_g_per_cm3": 7.02, "volume_Å3_per_atom": 21.0, "magnetic_order": "none", "dimensions_of_bonding": 3, "is_polar": false, "nearest_neighbours_Å": {"Ga–Ga": 2.52, "Ag–Ga": 2.61, "Y–Ag": 3.09}, "neighbours": {"Y": "6 Ag at 3.09 to 3.28 Å, 6 Ga at 3.13 to 3.25 Å and 2 Y at 3.54 and 3.73 Å", "Ag": "3 Ga (2 at 2.61 and 1 at 2.95 Å), 1 Ag at 2.80 Å and 6 Y at 3.09 to 3.28 Å", "Ga": "1 Ga at 2.52 Å, 3 Ag (2 at 2.61 and 1 at 2.95 Å) and 6 Y at 3.13 to 3.25 Å"}, "lowest_mixture_of_other_formulas": [{"formula": "YAg2", "space_group": "I4/mmm", "share_of_atoms": 0.5, "formation_energy_eV_per_atom": -0.315, "structure_is_from": "the Materials Project"}, {"formula": "YGa2", "space_group": "P6/mmm", "share_of_atoms": 0.5, "formation_energy_eV_per_atom": -0.773, "structure_is_from": "the Materials Project"}], "energy_above_that_mixture_meV_per_atom": 0}, "notes_on_the_results": {"notes": ["The crystal lies 29 meV per atom above another structure of this formula, one built by analogy with a form of CeAgGa, in space group Imm2. That structure has a formation energy of −0.573 eV per atom and 20.9 Å³ per atom, and is listed with 6 atoms in its primitive cell. On its own mesh of k-points, that structure's gap is zero in r²SCAN.", "No lower state came from starting with parallel or opposed spins."]}, "run_times": {"relaxation_and_ground_state": ["r²SCAN single point, 13 runs: from 7 s (6 atoms, 288 k-points, light settings) to 53 s (12 atoms, 144 k-points, spin-polarised, light settings) on 4 vCPUs, summing to 5.0 min.", "r²SCAN relaxation (6 atoms, 320 k-points, 5 steps): 11 s on 4 vCPUs (AMD EPYC 9R45).", "r²SCAN single point with band energies (6 atoms, 360 k-points, bands at 468 k-points): 32 s on 4 vCPUs (Intel Xeon 6975P-C).", "Together these used 23 vCPU-minutes."]}}